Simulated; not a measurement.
{"formula": "Na3LiPa2Se6", "space_group": "C2/m", "property": "Bader charges", "method": {"name": "r²SCAN+rVV10, with Bader's analysis of the density", "program": "our DFT code", "known_error": "In our tests on over 100 crystals, our DFT code's and VASP's mean charges of an element differed by 0.01 e in the median, and by about 0.3 e at most, in perchlorates, where our DFT code's match a calculation with all the electrons."}, "notes": ["A Bader charge is not an oxidation state: in a salt it's usually smaller, and in an alloy it also counts how the atoms share the space.", "Our own script averages the atoms' charges, and gives any maximum of the density on a bond between two like atoms of a non-metal or metalloid to those atoms.", "The values leave out spin–orbit coupling.", "The remaining notes are on the crystal's structure and ground state.", "Few compounds of Pa have been made, so a missing competing phase is likelier than usual.", "A partly filled 5f shell has several states in r²SCAN, and a calculation can end in one that is up to 0.1 eV per atom above the lowest, with another gap and another ranking of the magnetic orders.", "r²SCAN puts the filled 5f levels of protactinium too high and the empty ones too low, so the real gap may be much wider than r²SCAN's.", "With spin–orbit coupling a gap in r²SCAN+rVV10 is usually too narrow, so it needn't be nearer the real one than the gap without.", "r²SCAN+rVV10 can choose the wrong magnetic order, or give one to a crystal that really has none."], "caution": "The crystal's structure or ground state is in some doubt; see the notes after the results.", "structure": {"cell": {"a": 7.202, "b": 12.466, "c": 7.231, "beta": 109.38}, "sites": [["Na", "2a", 0, 0, 0], ["Na", "4g", 0, 0.3364, 0], ["Li", "2d", 0, 0.5, 0.5], ["Pa", "4h", 0, 0.167, 0.5], ["Se", "4i", 0.2386, 0, 0.7341], ["Se", "8j", 0.2475, 0.3305, 0.7332]], "relaxed_in": "r²SCAN+rVV10", "starting_structure": "a calculated one from the Alexandria database"}, "values": {"mean_charges_e": {"Na": 0.86, "Li": 0.91, "Pa": 2.11, "Se": -1.28}, "mean_basin_volumes_Å3": {"Na": 9.6, "Li": 4.3, "Pa": 21.2, "Se": 38.5}}, "ground_state": {"method": "r²SCAN+rVV10", "program": "our DFT code", "energy_above_hull_meV_per_atom": 3, "magnetic_order": "antiferromagnetic"}, "notes_on_the_results": {"notes": ["The remaining notes are on the crystal's structure and ground state.", "The ground state's moments on protactinium are the spins alone, without the orbital moments that spin–orbit coupling brings. The real moments on protactinium, and their order, may be quite different, or they may vanish."]}, "run_times": {"this_property": ["Our DFT code, r²SCAN+rVV10 single point with Bader charges (12 atoms, 135 k-points, spin-polarised): 1.7 min on 16 vCPUs (Intel Xeon)."]}}